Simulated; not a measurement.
{"formula": "CePtH5", "space_group": "Imm2", "property": "refractive index and optical absorption", "method": {"name": "r²SCAN by independent particles, moved to HSE06's gap, without excitons, local fields, phonons or spin–orbit coupling", "program": "dft", "known_error": "We have no test on magnets, and in our tests on 54 other crystals with direct gaps over 1.2 eV, it missed the refractive index measured below the gap by 3% on average."}, "notes": ["In a magnet one shift for all transitions is crude, and those within an ion's own shell, which colour many such crystals, are missing. If p, d or f levels of Pt form a band edge, spin–orbit coupling mixes them, which can brighten a weak or forbidden transition, though not one that parity forbids, and can shrink the spread between polarisations. r²SCAN misplaces the f levels of Ce, so the transitions from or to them are unreliable.", "Spin–orbit coupling, which is left out, splits a partly filled f shell, and may change the gap and this spectrum markedly.", "The onsets share the error of HSE06's gap. We have no test on such magnets, and in our tests on 44 magnetic insulators of 3d metals HSE06 missed the measured gap by 0.7 eV on average.", "The remaining notes are on the crystal's structure and ground state.", "r²SCAN leaves the 4f electron of trivalent Ce at the Fermi level, which can make an insulator a metal. A partly filled 4f shell has several states in r²SCAN, and a calculation can end in one that is up to 0.1 eV per atom above the lowest.", "Beside the open 4f shell of trivalent Ce, Eu or Yb, the gap in r²SCAN usually opens at the 4f levels, and was 4 to 8 times too narrow in our tests on five oxides.", "r²SCAN can choose the wrong magnetic order, or give one to a crystal that really has none."], "structure": {"cell": {"a": 4.563, "b": 6.71, "c": 4.7}, "sites": [["Ce", "2a", 0, 0, 0], ["Pt", "2b", 0, 0.5, -0.0115], ["H", "2b", 0, 0.5, 0.3669], ["H", "8e", 0.2377, 0.1665, 0.468]], "relaxed_in": "r²SCAN", "starting_structure": "a guess, made by putting other elements into another crystal's structure, and relaxing or resizing it with learned potentials"}, "values": {"refractive_index_at_long_wavelengths": 3.48, "electronic_permittivity": 12.1, "refractive_index_at_589_nm": 2.61, "refractive_index_at_589_nm_by_polarisation": {"along a": 3.05, "along b": 2.43, "along c": 2.5}, "birefringence_at_long_wavelengths": 1.198, "birefringence_at_589_nm": 0.614, "abbe_number": null, "onset_of_direct_absorption_at_1_per_μm_eV": 0.67, "onset_above_band_gap_eV": 0.44, "onset_of_direct_absorption_at_10_per_μm_eV": 1.03, "direct_absorption_at_589_nm_per_μm": 26, "efficiency_of_an_ideal_solar_cell_0.5_μm_thick_by_direct_absorption_percent": 2.0}, "ground_state": {"method": "r²SCAN", "program": "dft", "energy_above_hull_meV_per_atom": 0, "magnetic_order": "antiferromagnetic"}, "notes_on_the_results": {"notes": ["Every transition is moved up by 0.06 eV, which makes the least direct gap 0.23 eV, as in HSE06. That is also its band gap.", "The transition across r²SCAN's least direct gap is forbidden or nearly so: its Kane energy 2|p|²/m is under 0.01 eV. No transition at that point up to 3.0 eV higher has a mean Kane energy of 1 eV.", "Direct absorption that is under 1 per μm, but can still matter in a thick piece, begins at the least direct gap of 0.23 eV.", "Some polarisation reaches 1 per μm at 0.65 eV, and at 0.86 eV all of them do, a spread of 0.21 eV. By axis, it is first reached at 0.86 eV along a, 0.70 eV along b and 0.65 eV along c.", "Up to 7 eV, the mean ε₂, smoothed by 0.1 eV, has peaks of 8.7 at 1.4 eV and 7.1 at 5.0 eV.", "Light of 589 nm lies above the direct gap, so the index there is the real part of a complex one, which we haven't tested and which can change fast with the wavelength. The mean index doesn't rise from 656 nm to 486, where it is 2.74 and 2.34, so it has no Abbe number.", "Sunlight (AM1.5G) offers 69.0 mA/cm² above the band gap of 0.23 eV, of which a film 500 nm thick on a mirror, with no reflection at its front, absorbs 61.2. With only the radiative loss of a perfect absorber with that gap, a film's efficiency would be 2.0%."]}, "run_times": {"this_property": ["HSE06 single point with band energies, 4 runs (14 atoms, 63 k-points, bands at 5 k-points, spin-polarised): 4.3 to 7.8 min each on 16 vCPUs (Intel Xeon), summing to 23 min.", "PBEsol+U single point, 2 runs (14 atoms, 18 k-points, spin-polarised): 12 to 16 s each on 4 vCPUs (Intel Xeon).", "PBEsol+U search for the lowest filling of the orbitals (14 atoms, 18 k-points, spin-polarised, light settings): 34 s on 4 vCPUs (Intel Xeon).", "r²SCAN single point with independent-particle optics, 2 runs (14 atoms, 720 k-points, spin-polarised): 48 s (1 k-point for the optics, 51 empty bands) and 9.6 min (70 empty bands, k·p interpolation between the k-points) on 16 vCPUs (AMD EPYC).", "Together these used 9.1 vCPU-hours."]}}